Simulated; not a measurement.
{"formula": "ZrTiPd2Sn2", "space_group": "Pm", "property": "band gap", "method": {"name": "HSE06, without phonons or spin–orbit coupling, but for the values that name the coupling", "program": "dft", "known_error": "In our tests on nine compounds of Pd, Pt or Ir without moments, none an oxide, fluoride or chloride, HSE06 missed the measured gap by 0.3 eV on average, either way."}, "notes": ["The change that spin–orbit coupling makes to the gap is from HSE06 made self-consistent with it.", "Coordinates of k are in the reciprocal axes of the conventional cell."], "structure": {"cell": {"a": 8.863, "b": 4.433, "c": 13.293, "beta": 109.46}, "sites": [["Zr", "1a", 0, 0, 0], ["Zr", "1a", 0.2501, 0, 0.4984], ["Zr", "1a", 0.5012, 0, 0.0002], ["Zr", "1b", 0.1243, 0.5, 0.748], ["Ti", "1a", 0.7481, 0, 0.4969], ["Ti", "1b", 0.3759, 0.5, 0.25], ["Ti", "1b", 0.6244, 0.5, 0.7469], ["Ti", "1b", 0.875, 0.5, 0.2502], ["Pd", "1a", 0.1863, 0, 0.8739], ["Pd", "1a", 0.4399, 0, 0.3716], ["Pd", "1a", 0.6871, 0, 0.8702], ["Pd", "1a", 0.9329, 0, 0.3725], ["Pd", "1b", 0.0638, 0.5, 0.1298], ["Pd", "1b", 0.3177, 0.5, 0.6242], ["Pd", "1b", 0.5669, 0.5, 0.1295], ["Pd", "1b", 0.8066, 0.5, 0.6201], ["Sn", "1a", 0.1257, 0, 0.2511], ["Sn", "1a", 0.379, 0, 0.7489], ["Sn", "1a", 0.6263, 0, 0.2511], ["Sn", "1a", 0.8682, 0, 0.7438], ["Sn", "1b", 0.2523, 0.5, 0.0038], ["Sn", "1b", 0.5023, 0.5, 0.4955], ["Sn", "1b", 0.7501, 0.5, 0.9989], ["Sn", "1b", 0.9943, 0.5, 0.4963]], "relaxed_in": "r²SCAN", "starting_structure": "a calculated one from the Open Quantum Materials Database"}, "values": {"band_gap_eV": 0.69, "gap_type": "direct", "valence_top_at": "Γ", "conduction_bottom_at": "Γ", "least_direct_gap_eV": 0.69, "band_gap_with_spin_orbit_eV": 0.66, "least_direct_gap_with_spin_orbit_eV": 0.66}, "ground_state": {"method": "r²SCAN", "program": "dft", "energy_above_hull_meV_per_atom": 11, "band_gap_eV": 0.55, "band_gap_with_spin_orbit_eV": 0.52, "magnetic_order": "none"}, "notes_on_the_results": {"notes": ["The conduction bands are as low at the zone-boundary point k = (0, 0.5, 0.5), to within 0.01 eV."]}, "run_times": {"this_property": ["HSE06 single point with band energies (24 atoms, 36 k-points, bands at 6 k-points): 48 s on 32 vCPUs (AMD EPYC).", "HSE06 single point with band energies (24 atoms, 12 k-points, bands at 1 k-point): 21 s on 16 vCPUs (AMD EPYC).", "HSE06+SOC single point with band energies (24 atoms, 12 k-points, bands at 1 k-point): 3.3 min on 32 vCPUs (AMD EPYC).", "Together these used 2.3 vCPU-hours."]}}